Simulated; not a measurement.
{"formula": "PbBi4Te7", "space_group": "P-3m1", "property": "Seebeck coefficient against doping and temperature", "of": {"carriers": "holes"}, "method": {"name": "Boltzmann equation at a constant relaxation time, on r²SCAN's bands with spin–orbit coupling and without rVV10", "program": "The DFT code and BoltzTraP2 26.3.1", "known_error": "In our tests on six undoped semimetals at 300 K, it had the wrong sign in four, and missed the measured coefficients by 9 to 177 μV/K. In later tests with the DFT code on ScAs and WSi₂, whose bands overlap by over 1 eV, it had the right signs, and missed their small coefficients by up to 7 μV/K. In our tests on 18 doped crystals with gaps under 1 eV in r²SCAN, it missed 76 measured coefficients by 24 μV/K in the median, and nine in ten by under 100. Our checks add no k-points between the lines that a note describes, so a value can occasionally be off by several times what they show, above all where many bands cross near an edge, as in a supercell."}, "notes": ["Each mass is that of one parabolic band with as many holes and the same conductivity or Seebeck coefficient. Those are of the holes alone, and count the undoped crystal's own among them.", "The values without an axis are for grains of all orientations side by side.", "While one sign of carrier conducts, the coefficient depends on how the relaxation time changes with energy, and not on its length. The second set of values has scattering in proportion to the density of states, which in doped crystals missed measurements by more, nearly always falling short, and sometimes had the wrong sign.", "The highest power factor is sought among the dopings of 10¹⁷ to 10²¹ per cm³ that give the coefficient the carriers' own sign, and leave the Fermi level within 0.5 eV of the gap.", "Doping only moves the Fermi level in the static crystal's bands, which is crude at 10²¹ per cm³. Phonon drag and polarons are left out, and whether the crystal can be so doped or so heated isn't calculated.", "The remaining notes are on the crystal's structure and ground state.", "The ground state's two gaps alone don't show whether spin–orbit coupling has inverted the bands.", "Without spin–orbit coupling, the gap in r²SCAN+rVV10 of a compound of Pb, Bi or Po can be far wider than the real one, as it is in PbTe and Bi₂Te₃.", "With spin–orbit coupling a gap in r²SCAN+rVV10 is usually too narrow, unless the bands are inverted, so it needn't be nearer the real one than the gap without."], "caution": "Some of these results are doubtful; see the notes after them.", "structure": {"cell": {"a": 4.423, "c": 24.685}, "sites": [["Pb", "1a", 0, 0, 0], ["Bi", "2d", "1/3", "2/3", 0.1616], ["Bi", "2d", "1/3", "2/3", 0.4179], ["Te", "1b", 0, 0, 0.5], ["Te", "2c", 0, 0, 0.2299], ["Te", "2d", "1/3", "2/3", 0.651], ["Te", "2d", "1/3", "2/3", 0.9207]], "relaxed_in": "r²SCAN+rVV10", "starting_structure": "a calculated one from the Materials Project"}, "values": {"net_doping_per_cm3": [1e+18, 1e+19, 1e+20, 1e+21], "seebeck_coefficient_microvolt_per_K": {"300 K": [88, 259, 117, 21], "600 K": [29, 85, 168, null], "900 K": [8, 27, 140, null]}, "seebeck_coefficient_with_scattering_by_density_of_states_microvolt_per_K": {"300 K": [-50, 96, 66, -32], "600 K": [-90, -68, 63, -23], "900 K": [-84, -81, -26, null]}, "seebeck_coefficient_by_axis_microvolt_per_K": {"a": {"300 K": [67, 252, 115, 12], "600 K": [8, 63, 161, 47], "900 K": [-13, 4, 121, 84]}, "c": {"300 K": [332, 310, 132, null], "600 K": [278, 287, 207, null], "900 K": [null, null, null, null]}}, "conductivity_over_relaxation_time_1e18_per_ohm_m_s": {"300 K": [0.47, 1.1, 9.2, 33], "600 K": [2.6, 2.7, 7.4, 33], "900 K": [5.4, 5.4, 7.2, null]}, "conductivity_over_relaxation_time_by_axis_1e18_per_ohm_m_s": {"a": {"300 K": [0.65, 1.4, 12, 39], "600 K": [3.6, 3.6, 9.4, 38], "900 K": [7.4, 7.3, 9.2, 35]}, "c": {"300 K": [0.11, 0.39, 3.9, null], "600 K": [0.62, 0.79, 3.4, null], "900 K": [1.4, 1.5, null, null]}}, "undoped_seebeck_coefficient_microvolt_per_K": {"300 K": 24, "600 K": 23, "900 K": 6}, "undoped_seebeck_coefficient_with_scattering_by_density_of_states_microvolt_per_K": {"300 K": -82, "600 K": -92, "900 K": -84}, "undoped_seebeck_coefficient_by_axis_microvolt_per_K": {"a": {"300 K": 3, "600 K": 1, "900 K": -15}, "c": {"300 K": 306, "600 K": 276, "900 K": null}}, "undoped_conductivity_over_relaxation_time_1e18_per_ohm_m_s": {"300 K": 0.46, "600 K": 2.6, "900 K": 5.4}, "undoped_conductivity_over_relaxation_time_by_axis_1e18_per_ohm_m_s": {"a": {"300 K": 0.65, "600 K": 3.6, "900 K": 7.4}, "c": {"300 K": 0.096, "600 K": 0.6, "900 K": 1.4}}, "undoped_carriers_of_each_sign_per_cm3": {"300 K": 2.1e+18, "600 K": 1.5e+19, "900 K": 4e+19}, "fermi_level_below_the_valence_band_top_eV": {"300 K": [-0.03, 0.01, 0.09, 0.29], "600 K": [-0.06, -0.04, 0.05, 0.27], "900 K": [-0.09, -0.08, 0.0, 0.24]}, "conductivity_mass_in_electron_masses": {"300 K": [0.29, 0.29, 0.31, 0.84], "600 K": [0.37, 0.37, 0.4, 0.85], "900 K": [0.51, 0.51, 0.54, null]}, "seebeck_mass_in_electron_masses": {"300 K": [0.98, 1.0, 0.95, null], "600 K": [0.93, 0.93, 0.91, null], "900 K": [0.98, 0.98, 0.98, null]}, "highest_power_factor_over_relaxation_time_1e10_W_per_m_K2_s": {"300 K": 14, "600 K": null, "900 K": null}, "doping_at_that_power_factor_per_cm3": {"300 K": 6e+19, "600 K": null, "900 K": null}, "seebeck_coefficient_at_that_power_factor_microvolt_per_K": {"300 K": 156, "600 K": null, "900 K": null}, "gap_of_these_bands_eV": 0.06}, "ground_state": {"method": "r²SCAN+rVV10", "program": "dft", "energy_above_hull_meV_per_atom": 1, "magnetic_order": "none"}, "notes_on_the_results": {"notes": ["The undoped crystal's own electrons and holes change the coefficient by 10 μV/K or more up to 10¹⁹ per cm³ at 300 K, up to 10²⁰ at 600 K and up to 10²⁰ at 900 K, and the second set's often at heavier doping and lower temperature too. Those values hang on the gap, and on giving electrons and holes the same relaxation time. r²SCAN usually makes a gap too narrow. HSE06 gives these bands a gap of 0.07 eV.", "The bands have a gap of 0.06 eV, against a gap of 0.73 eV without spin–orbit coupling. A narrow gap or an overlap can change much with the method, and these results with it.", "The sums count the calculated bands' states within 1.2 eV of the band edges, with BoltzTraP2's limit on the Fermi function's argument (fd._FD_XMAX) set to 60. For the second set, our script finds the mean squared velocity at each energy in bins of 0.005 meV, on up to eight randomly shifted k-meshes.", "BoltzTraP2 interpolated the bands from 937 k-points that symmetry leaves distinct, and misses further points near the edges by about 1 meV. The crystal's lattice planes lie up to 24.7 Å apart, so each k-point near a band edge was put on a line of 16 across the zone, at right angles to those planes. As a check, the sums were repeated with lines of half as many, and with a Fourier series that is smoother from one line to the next, and on a coarser mesh of the interpolated bands, each time with other random shifts. That changes the given tables of Seebeck coefficients and conductivities by 5% or less, with a coefficient's size taken as at least 86 μV/K and at most 500. Any that it changes by over 5%, or doesn't give, is null, as is an axis's coefficient wherever its conductivity is. So is any mass or power factor that rests on one, or itself changes by over 10%, or whose best doping isn't settled.", "The undoped values hang on the gap, and the coefficient above all on the assumption that electrons and holes have the same relaxation time. At 300, 600 and 900 K the two sets disagree even in its sign, so the bands alone don't settle it."]}, "run_times": {"this_property": ["r²SCAN single point, 2 runs (12 atoms): 12 s (25 k-points) and 23 s (144 k-points) on 4 vCPUs (AMD EPYC).", "r²SCAN single point with band energies (12 atoms, 98 k-points, bands at 38 k-points): 11 s on 16 vCPUs (AMD EPYC).", "r²SCAN single point with band energies (12 atoms, 98 k-points, bands at 3 k-points): 18 s on 4 vCPUs (AMD EPYC).", "r²SCAN+SOC single point with band energies, 4 runs (12 atoms, 98 k-points): from 24 s (bands at 19 k-points) to 57 s (bands at 67 k-points) on 16 vCPUs (AMD EPYC), summing to 2.6 min.", "r²SCAN+SOC single point with band energies, 4 runs (12 atoms, 98 k-points): from 1.9 min to 3.6 min (both of those: bands at 200 k-points) on 16 vCPUs (Intel Xeon), summing to 10 min.", "BoltzTraP2, band interpolation and Boltzmann transport, 4 runs (12 atoms, 13 bands): from 26 s (473 irreducible k-points) to 62 s (937 irreducible k-points) on 4 vCPUs (AMD EPYC), summing to 3.3 min.", "Together these used 3.8 vCPU-hours."]}}